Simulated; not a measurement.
{"formula": "Sc2Ni2Cu", "space_group": "C2/c", "property": "relaxed structure and formation energy", "method": {"name": "r²SCAN", "program": "dft", "known_error": "On alloys and other crystals with few anions or none in our tests, it missed measured formation enthalpies by 0.05 eV per atom and volumes by 1.5% on average. Its competing phases and elements may have used any of our builds. Put on one zero, their energies agreed within 0.13 meV per atom in nine of ten, but about one magnetic run in fifty ended in another state."}, "notes": ["A learned potential took the relaxation's first steps, and DFT finished it. No distortion of lower symmetry was looked for, except any that an order of spins or orbitals brings, so the crystal may be unstable against one.", "The hull is built from a list of measured and predicted phases of these elements, in the same method. Most of those were relaxed by a learned potential and then loosely by DFT, which in a few left the potential's cell as it was.", "In our tests the cohesive energies of 22 transition metals missed by 0.4 eV per atom on average, and a compound carries its elements' errors in proportion.", "The states at the Fermi level are averaged over about 0.1 eV.", "The formation energy is relative to hcp Sc (ferromagnetic in r²SCAN, unlike the real metal; the moments lower that metal by about 40 meV per Sc atom), ferromagnetic fcc Ni and fcc Cu."], "values": {"formation_energy_eV_per_atom": -0.393, "energy_above_hull_meV_per_atom": 13, "cohesive_energy_eV_per_atom": 4.64, "band_gap_eV": 0.0, "states_at_fermi_level_per_eV_per_atom": 0.6, "unenhanced_sommerfeld_coefficient_mJ_per_K2_per_mol_of_atoms": 1.42, "density_g_per_cm3": 5.93, "volume_Å3_per_atom": 15.17, "magnetic_order": "none", "dimensions_of_bonding": 3, "is_polar": false, "nearest_neighbours_Å": {"Ni–Ni": 2.34, "Ni–Cu": 2.43, "Sc–Ni": 2.64}, "neighbours": {"Sc": "6 Ni at 2.64 to 2.82 Å, 4 Cu at 2.85 to 3.12 Å and 5 Sc at 3.16 to 3.35 Å", "Ni": "2 Ni at 2.34 and 2.71 Å, 2 Cu at 2.43 Å and 6 Sc at 2.64 to 2.82 Å", "Cu": "4 Ni at 2.43 Å and 8 Sc at 2.85 to 3.12 Å [distorted icosahedron]"}, "lowest_mixture_of_other_formulas": [{"formula": "ScNi", "space_group": "Pm-3m", "share_of_atoms": 0.4, "formation_energy_eV_per_atom": -0.466, "structure_is_from": "the Materials Project"}, {"formula": "Sc2Ni3Cu", "space_group": "P6_3/mmc", "share_of_atoms": 0.4, "formation_energy_eV_per_atom": -0.428, "structure_is_from": "Alexandria"}, {"formula": "ScCu2", "space_group": "I4/mmm", "share_of_atoms": 0.2, "formation_energy_eV_per_atom": -0.245, "structure_is_from": "the Materials Project"}], "energy_above_that_mixture_meV_per_atom": 13}, "structure": {"cell": {"a": 8.811, "b": 4.938, "c": 7.267, "beta": 106.29}, "sites": [["Sc", "8f", 0.149, 0.1462, 0.1489], ["Ni", "8f", 0.1336, 0.363, 0.5007], ["Cu", "4e", 0, 0.6785, 0.25]], "relaxed_in": "r²SCAN", "before_relaxation": {"source": "a calculated one from the Alexandria database", "space_group": "C2/c", "cell": {"a": 8.885, "b": 4.973, "c": 7.325, "beta": 106.33}, "sites": [["Sc", "8f", 0.1496, 0.1449, 0.1492], ["Ni", "8f", 0.133, 0.3635, 0.4998], ["Cu", "4e", 0, 0.6835, 0.25]]}}, "notes_on_the_results": {"notes": ["Another structure of this formula, one from Alexandria in space group Immm, lies 13 meV per atom below the crystal. That structure has a formation energy of −0.406 eV per atom and 15.2 Å³ per atom, and is listed with 5 atoms in its primitive cell. On its own mesh of k-points, that structure's gap is zero in r²SCAN.", "No lower state came from starting with parallel or opposed spins."]}, "run_times": {"relaxation_and_ground_state": ["The learned potential PET-OMat, first guess at the structure, which DFT may not use (10 atoms): 6 s on 4 vCPUs (AMD EPYC).", "r²SCAN single point, 2 runs (10 atoms): 18 s (72 k-points, spin-polarised) and 18 s (240 k-points, light settings) on 4 vCPUs (AMD EPYC).", "r²SCAN single point, 9 runs: from 10 s (10 atoms, 240 k-points, spin-polarised, light settings) to 23 s (20 atoms, 120 k-points, spin-polarised, light settings) on 16 vCPUs (AMD EPYC), summing to 2.2 min.", "r²SCAN relaxation (10 atoms, 240 k-points, 6 steps): 16 s on 16 vCPUs (AMD EPYC).", "r²SCAN single point with band energies (10 atoms, 300 k-points, bands at 399 k-points): 16 s on 16 vCPUs (AMD EPYC).", "Together these used 47 vCPU-minutes."]}}